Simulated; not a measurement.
{"series": "Core levels after adsorption of compounds of Hf on Ru(0001), with a full layer of H in fcc hollows", "what_changes": "the ligands", "about": "These values are gathered from the members' own records, and the series may have further members that aren't given here. A pair of members is compared in the methods that have both. The methods disagree on it if two put it in opposite orders, each by more than any stated margin, and it's otherwise too close to tell if one is within that margin. Signs are counted likewise. A percentage is null where the mean size is within the margin. Agreement between methods doesn't show that they're right.", "quantities": [{"quantity": "Hf 4f7/2 binding energy from the Fermi level, in eV", "methods_and_checks": ["Plane-wave PAW DFT in VASP 6.6.1, as the difference of total energies with and without a core hole, corrected on a surface for the hole's periodic images. Each functional takes the same structure, which r²SCAN+rVV10 in our DFT code relaxed, mostly from a learned potential's proposal. Each element's binding energies are tied to one measured line, so the functionals' agreement on their size shows little, and it's their changes between members that test them. The runs have a frozen core, and on our test molecules r²SCAN's 2p shifts of Al, Si, P and S were on average 6 to 7% larger than all-electron PySCF's, by up to 0.6 eV, and some metals' were off by as large a share or more. A small shift whose initial- and final-state parts nearly cancel can be off by a larger one. A member with unlike atoms of an element gives the sort that its note names. Unless the quantity names an element, that atom can be of another element from one member to the next, as the one that binds comes first. Outside metals each face has its own zero, its vacuum level, so a change of binding energy between faces includes that of their potentials, and spectra wouldn't show it as it stands. Members can differ in their site and coverage, and their own records have the known errors."], "members": [{"member": "HfI4", "note": "4f7/2 of Hf in HfI4 (which has no bond to the surface), bonded to 4 I; its own record has a doubt; its sort is unchecked against measurements", "r²SCAN": 16.58, "RPBE": 16.35, "PBEsol": 16.28}, {"member": "Hf(OMe)4", "note": "4f7/2 of Hf in Hf(OMe)4 (which has no bond to the surface), bonded to 4 O; its own record has a doubt; its sort is unchecked against measurements. With a hole in every cell the work function is under 2 eV, so the species probably draws too many electrons.", "r²SCAN": 16.13, "RPBE": 15.96, "PBEsol": 15.78}, {"member": "Hf(NMe2)4", "note": "4f7/2 of Hf in Hf(NMe2)4 (which has no bond to the surface), bonded to 4 N; its own record has a doubt; its sort is unchecked against measurements", "r²SCAN": 15.07, "RPBE": 14.98, "PBEsol": 14.84}, {"member": "HfCp(NMe2)3", "note": "4f7/2 of Hf in HfCp(NMe2)3 (which has no bond to the surface), bonded to 3 N and 5 C; its own record has a doubt; its sort is unchecked against measurements", "r²SCAN": 15.16, "RPBE": 15.07}], "agreement": {"margin": 0.1, "all methods": {"on_each_member's_sign": {"agree": 4, "disagree": 0}, "on_each_pair's_order": {"agree": 5, "disagree": 0, "too_close_to_tell": 1}}, "RPBE against r²SCAN": {"on_each_member's_sign": {"agree": 4, "disagree": 0}, "on_each_pair's_order": {"agree": 5, "disagree": 0, "too_close_to_tell": 1}, "mean_difference": -0.145, "mean_absolute_difference_as_percent_of_the_mean_size": 0.9, "mean_absolute_difference_in_changes_between_members_as_percent_of_their_mean_size": 9.1}, "PBEsol against r²SCAN": {"on_each_member's_sign": {"agree": 3, "disagree": 0}, "on_each_pair's_order": {"agree": 3, "disagree": 0}, "mean_difference": -0.293, "mean_absolute_difference_as_percent_of_the_mean_size": 1.8, "mean_absolute_difference_in_changes_between_members_as_percent_of_their_mean_size": 7.9}}}, {"quantity": "shift of the named atom's line from the free molecule's, in eV", "methods_and_checks": ["Plane-wave PAW DFT in VASP 6.6.1, as the difference of total energies with and without a core hole, corrected on a surface for the hole's periodic images. Each functional takes the same structure, which r²SCAN+rVV10 in our DFT code relaxed, mostly from a learned potential's proposal. Each element's binding energies are tied to one measured line, so the functionals' agreement on their size shows little, and it's their changes between members that test them. The runs have a frozen core, and on our test molecules r²SCAN's 2p shifts of Al, Si, P and S were on average 6 to 7% larger than all-electron PySCF's, by up to 0.6 eV, and some metals' were off by as large a share or more. A small shift whose initial- and final-state parts nearly cancel can be off by a larger one. A member with unlike atoms of an element gives the sort that its note names. Unless the quantity names an element, that atom can be of another element from one member to the next, as the one that binds comes first. Outside metals each face has its own zero, its vacuum level, so a change of binding energy between faces includes that of their potentials, and spectra wouldn't show it as it stands. Members can differ in their site and coverage, and their own records have the known errors."], "members": [{"member": "HfI4", "note": "4f7/2 of Hf in HfI4 (which has no bond to the surface), bonded to 4 I; counted from free HfI4's Hf bonded to 4 I; its own record has a doubt; its sort is unchecked against measurements", "r²SCAN": -1.71, "RPBE": -1.73, "PBEsol": -1.65}, {"member": "Hf(OMe)4", "note": "4f7/2 of Hf in Hf(OMe)4 (which has no bond to the surface), bonded to 4 O; counted from free Hf(OMe)4's Hf bonded to 4 O; its own record has a doubt; its sort is unchecked against measurements. With a hole in every cell the work function is under 2 eV, so the species probably draws too many electrons.", "r²SCAN": -0.4, "RPBE": -0.45, "PBEsol": -0.39}, {"member": "Hf(NMe2)4", "note": "4f7/2 of Hf in Hf(NMe2)4 (which has no bond to the surface), bonded to 4 N; counted from free Hf(NMe2)4's Hf bonded to 4 N; its own record has a doubt; its sort is unchecked against measurements", "r²SCAN": -0.12, "RPBE": -0.19, "PBEsol": -0.05}, {"member": "HfCp(NMe2)3", "note": "4f7/2 of Hf in HfCp(NMe2)3 (which has no bond to the surface), bonded to 3 N and 5 C; counted from free HfCp(NMe2)3's Hf bonded to 3 N and 5 C; its own record has a doubt; its sort is unchecked against measurements", "r²SCAN": -0.28, "RPBE": -0.33}], "agreement": {"margin": 0.1, "all methods": {"on_each_member's_sign": {"agree": 3, "disagree": 0, "too_close_to_tell": 1}, "on_each_pair's_order": {"agree": 6, "disagree": 0}}, "RPBE against r²SCAN": {"on_each_member's_sign": {"agree": 4, "disagree": 0}, "on_each_pair's_order": {"agree": 6, "disagree": 0}, "mean_difference": -0.0475, "mean_absolute_difference_as_percent_of_the_mean_size": 7.6, "mean_absolute_difference_in_changes_between_members_as_percent_of_their_mean_size": 3.1}, "PBEsol against r²SCAN": {"on_each_member's_sign": {"agree": 2, "disagree": 0, "too_close_to_tell": 1}, "on_each_pair's_order": {"agree": 3, "disagree": 0}, "mean_difference": 0.0467, "mean_absolute_difference_as_percent_of_the_mean_size": 6.3, "mean_absolute_difference_in_changes_between_members_as_percent_of_their_mean_size": 3.8}}}, {"quantity": "C 1s binding energy from the Fermi level, in eV", "methods_and_checks": ["Plane-wave PAW DFT in VASP 6.6.1, as the difference of total energies with and without a core hole, corrected on a surface for the hole's periodic images. Each functional takes the same structure, which r²SCAN+rVV10 in our DFT code relaxed, mostly from a learned potential's proposal. Each element's binding energies are tied to one measured line, so the functionals' agreement on their size shows little, and it's their changes between members that test them. The runs have a frozen core, and on our test molecules r²SCAN's 2p shifts of Al, Si, P and S were on average 6 to 7% larger than all-electron PySCF's, by up to 0.6 eV, and some metals' were off by as large a share or more. A small shift whose initial- and final-state parts nearly cancel can be off by a larger one. A member with unlike atoms of an element gives the sort that its note names. Unless the quantity names an element, that atom can be of another element from one member to the next, as the one that binds comes first. Outside metals each face has its own zero, its vacuum level, so a change of binding energy between faces includes that of their potentials, and spectra wouldn't show it as it stands. Members can differ in their site and coverage, and their own records have the known errors."], "members": [{"member": "Hf(OMe)4", "note": "1s of C in Hf(OMe)4 (which has no bond to the surface), bonded to 3 H and O; the mean of 3 at 285.97 and 1 at 287.55 in r²SCAN; its own record has a doubt; its sort is unchecked against measurements. With a hole in every cell the work function is under 2 eV, so the species probably draws too many electrons.", "r²SCAN": 286.36, "RPBE": 286.3, "PBEsol": 286.25}, {"member": "Hf(NMe2)4", "note": "1s of C in Hf(NMe2)4 (which has no bond to the surface), bonded to 3 H and N; its own record has a doubt; its sort is unchecked against measurements", "r²SCAN": 285.08, "RPBE": 285.11, "PBEsol": 285.09}, {"member": "HfCp(NMe2)3", "note": "1s of C in HfCp(NMe2)3 (which has no bond to the surface), bonded to 3 H and N; its sort is unchecked against measurements", "r²SCAN": 284.84, "RPBE": 284.87}], "agreement": {"margin": 0.1, "all methods": {"on_each_member's_sign": {"agree": 3, "disagree": 0}, "on_each_pair's_order": {"agree": 3, "disagree": 0}}, "RPBE against r²SCAN": {"on_each_member's_sign": {"agree": 3, "disagree": 0}, "on_each_pair's_order": {"agree": 3, "disagree": 0}, "mean_difference": 0.0, "mean_absolute_difference_as_percent_of_the_mean_size": 0.0, "mean_absolute_difference_in_changes_between_members_as_percent_of_their_mean_size": 5.9}, "PBEsol against r²SCAN": {"on_each_member's_sign": {"agree": 2, "disagree": 0}, "on_each_pair's_order": {"agree": 1, "disagree": 0}, "mean_difference": -0.05, "mean_absolute_difference_as_percent_of_the_mean_size": 0.0, "mean_absolute_difference_in_changes_between_members_as_percent_of_their_mean_size": 9.4}}}, {"quantity": "N 1s binding energy from the Fermi level, in eV", "methods_and_checks": ["Plane-wave PAW DFT in VASP 6.6.1, as the difference of total energies with and without a core hole, corrected on a surface for the hole's periodic images. Each functional takes the same structure, which r²SCAN+rVV10 in our DFT code relaxed, mostly from a learned potential's proposal. Each element's binding energies are tied to one measured line, so the functionals' agreement on their size shows little, and it's their changes between members that test them. The runs have a frozen core, and on our test molecules r²SCAN's 2p shifts of Al, Si, P and S were on average 6 to 7% larger than all-electron PySCF's, by up to 0.6 eV, and some metals' were off by as large a share or more. A small shift whose initial- and final-state parts nearly cancel can be off by a larger one. A member with unlike atoms of an element gives the sort that its note names. Unless the quantity names an element, that atom can be of another element from one member to the next, as the one that binds comes first. Outside metals each face has its own zero, its vacuum level, so a change of binding energy between faces includes that of their potentials, and spectra wouldn't show it as it stands. Members can differ in their site and coverage, and their own records have the known errors."], "members": [{"member": "Hf(NMe2)4", "note": "1s of N in Hf(NMe2)4 (which has no bond to the surface), bonded to 2 C and Hf; the mean of 1 at 397.53 and 3 at 397.32 in r²SCAN; its own record has a doubt; its sort is unchecked against measurements. With a hole in every cell the work function is under 2 eV, so the species probably draws too many electrons.", "r²SCAN": 397.37, "RPBE": 397.45, "PBEsol": 397.61}, {"member": "HfCp(NMe2)3", "note": "1s of N in HfCp(NMe2)3 (which has no bond to the surface), bonded to 2 C and Hf; its sort is unchecked against measurements", "r²SCAN": 397.24, "RPBE": 397.3}], "agreement": {"margin": 0.1, "all methods": {"on_each_member's_sign": {"agree": 2, "disagree": 0}, "on_each_pair's_order": {"agree": 1, "disagree": 0}}, "RPBE against r²SCAN": {"on_each_member's_sign": {"agree": 2, "disagree": 0}, "on_each_pair's_order": {"agree": 1, "disagree": 0}, "mean_difference": 0.07, "mean_absolute_difference_as_percent_of_the_mean_size": 0.0, "mean_absolute_difference_in_changes_between_members_as_percent_of_their_mean_size": 15.4}}}]}